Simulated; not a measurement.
{"formula": "Cs2TeCl4F2", "space_group": "I4/mmm", "property": "Bader charges", "method": {"name": "r²SCAN+rVV10, with Bader's analysis of the density", "program": "our DFT code", "known_error": "In our tests on over 100 crystals, our DFT code's and VASP's mean charges of an element differed by 0.01 e in the median, and by about 0.3 e at most, in perchlorates, where our DFT code's match a calculation with all the electrons."}, "notes": ["A Bader charge is not an oxidation state: in a salt it's usually smaller, and in an alloy it also counts how the atoms share the space.", "Our own script averages the atoms' charges, and gives any maximum of the density on a bond between two like atoms of a non-metal or metalloid to those atoms.", "The values leave out spin–orbit coupling.", "The remaining notes are on the crystal's structure and ground state.", "The gap of a halide in r²SCAN+rVV10 is typically 25 to 35% too narrow, by our tests.", "With spin–orbit coupling a gap in r²SCAN+rVV10 is usually too narrow, so it needn't be nearer the real one than the gap without."], "structure": {"cell": {"a": 7.182, "c": 10.09}, "sites": [["Cs", "4d", 0, 0.5, 0.25], ["Te", "2a", 0, 0, 0], ["Cl", "8h", 0.2529, 0.2529, 0], ["F", "4e", 0, 0, 0.2032]], "relaxed_in": "r²SCAN+rVV10", "starting_structure": "a calculated one, made by putting other elements into a structure from the Materials Project or the Crystallography Open Database and relaxing it with the learned potential PET-OMat"}, "values": {"mean_charges_e": {"Cs": 0.89, "Te": 2.14, "Cl": -0.61, "F": -0.75}, "mean_basin_volumes_Å3": {"Cs": 37.4, "Te": 15.5, "Cl": 32.2, "F": 19.7}}, "ground_state": {"method": "r²SCAN+rVV10", "program": "our DFT code", "energy_above_hull_meV_per_atom": 66, "magnetic_order": "none"}, "run_times": {"this_property": ["Our DFT code, r²SCAN+rVV10 single point with Bader charges (9 atoms, 144 k-points): 26 s on 4 vCPUs (Intel Xeon)."]}}